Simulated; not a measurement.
{"formula": "SrPu(BO3)2", "space_group": "R-3", "property": "refractive index and optical absorption", "method": {"name": "r²SCAN by independent particles, moved to HSE06's gap, without excitons, local fields, phonons or spin–orbit coupling", "program": "dft", "known_error": "We have no test on magnets, and in our tests on 54 other crystals with direct gaps over 1.2 eV, it missed the refractive index measured below the gap by 3% on average."}, "notes": ["Spin–orbit coupling, which is left out, splits a partly filled f shell, and may change the gap and this spectrum markedly.", "The onsets share the error of HSE06's gap. We have no test on such magnets, and in our tests on four magnetic dioxides of actinides HSE06 missed the measured gap by 0.3 eV on average.", "Coordinates of k are in the reciprocal axes of the conventional cell.", "The remaining notes are on the crystal's structure and ground state.", "A partly filled 5f shell has several states in r²SCAN, and a calculation can end in one that is up to 0.1 eV per atom above the lowest, with another gap and another ranking of the magnetic orders.", "r²SCAN puts the filled 5f levels of plutonium too high and the empty ones too low, so the real gap may be much wider than r²SCAN's, as it was by 1.5 to 2 eV in our tests of three dioxides.", "r²SCAN can choose the wrong magnetic order, or give one to a crystal that really has none."], "caution": "Some of these results are doubtful; see the notes after them.", "structure": {"cell": {"a": 5.089, "c": 17.718}, "sites": [["Sr", "3a", 0, 0, 0], ["Pu", "3b", 0, 0, 0.5], ["B", "6c", 0, 0, 0.2439], ["O", "18f", 0.0316, 0.285, 0.2444]], "relaxed_in": "r²SCAN", "starting_structure": "a calculated one from the Alexandria database"}, "values": {"refractive_index_at_long_wavelengths": 1.8, "electronic_permittivity": 3.23, "refractive_index_at_589_nm": 1.83, "refractive_index_at_589_nm_by_polarisation": {"across c": 1.86, "along c": 1.78}, "birefringence_at_long_wavelengths": 0.072, "birefringence_at_589_nm": 0.085, "abbe_number": 28, "onset_of_direct_absorption_at_1_per_μm_eV": 3.12, "onset_above_band_gap_eV": 0.0, "onset_of_direct_absorption_at_10_per_μm_eV": 4.63, "direct_absorption_at_589_nm_per_μm": 0, "efficiency_of_an_ideal_solar_cell_0.5_μm_thick_by_direct_absorption_percent": 2.3}, "ground_state": {"method": "r²SCAN", "program": "dft", "energy_above_hull_meV_per_atom": 53, "magnetic_order": "ferromagnetic", "kind_of_order_is_decided_in_this_method": false}, "notes_on_the_results": {"notes": ["Every transition is moved up by 1.78 eV, which makes the least direct gap 3.12 eV, as in HSE06. That is also its band gap.", "The transition across r²SCAN's least direct gap, at a point near k = (0.29, 0.37, 0.52), is forbidden or nearly so: its Kane energy 2|p|²/m is under 0.01 eV. No transition at that point up to 3.0 eV higher has a mean Kane energy of 1 eV.", "Some polarisation reaches 1 per μm at 3.12 eV, but from 3.39 to 3.56 eV none does, and only at 4.47 eV do they all. By axis, it is first reached at 3.12 eV across c and 4.47 eV along c. In between, the strongest absorption falls back to 0.09 per μm, at 4.33 eV.", "Up to 10 eV, the mean ε₂, smoothed by 0.1 eV, has 6 peaks, of which the lowest in energy and the most prominent are 0.49 at 4.0 eV, 2.2 at 5.2 eV, 1.9 at 6.2 eV and 2.6 at 8.0 eV.", "Sunlight (AM1.5G) offers 1.3 mA/cm² above the band gap of 3.12 eV, of which a film 500 nm thick on a mirror, with no reflection at its front, absorbs 0.9. With only the radiative loss of a perfect absorber with that gap, a film's efficiency would be 2.3%. That is as uncertain as the absorption near the edge.", "The shift exceeds the gap that it corrects, so the strength of the absorption near the edge is uncertain. Where that absorption is strong, the index is uncertain too, even at long wavelengths. In a magnet one shift for all transitions is crude, and those within an ion's own shell, which colour many such crystals, are missing. With Pu, spin–orbit coupling could lower the edge by anything from almost nothing to about 1.2 eV, and no value from this spectrum is corrected for that. If p, d or f levels of Pu form a band edge, spin–orbit coupling mixes them, which can brighten a weak or forbidden transition, though not one that parity forbids, and can shrink the spread between polarisations. r²SCAN misplaces the f levels of Pu, so the transitions from or to them are unreliable.", "A weaker band lies below the main absorption, and the onset at 1 per μm may be either's.", "The remaining notes are on the crystal's structure and ground state.", "The ground state's moments on plutonium are the spins alone, without the orbital moments that spin–orbit coupling brings. The real moments on plutonium, and their order, may be quite different, or they may vanish.", "The magnetic order is undecided, since the lowest states are too close to rank with confidence."]}, "run_times": {"this_property": ["HSE06 single point with band energies, 2 runs (10 atoms, 4×4×4 k-mesh, bands at 2 k-points, spin-polarised): 1.8 to 1.9 min each on 16 vCPUs (Intel Xeon).", "PBEsol+U single point, 2 runs (10 atoms, 25 k-points, spin-polarised): 7 to 9 s each on 4 vCPUs (Intel Xeon).", "PBEsol+U search for the lowest filling of the orbitals (10 atoms, 25 k-points, spin-polarised, light settings): 97 s on 4 vCPUs (Intel Xeon).", "r²SCAN single point with independent-particle optics, 2 runs (10 atoms, 8×8×8 k-mesh, spin-polarised): 44 s (1 k-point for the optics, 31 empty bands) and 5.5 min (47 empty bands, k·p interpolation between the k-points) on 16 vCPUs (Intel Xeon).", "Together these used 2.8 vCPU-hours."]}}